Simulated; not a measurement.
{"formula": "Ag2AsPSe4", "space_group": "P1", "property": "relaxed structure and formation energy", "method": {"name": "r²SCAN+rVV10", "program": "dft", "known_error": "On compounds with a large volume per atom in our tests, it missed measured formation enthalpies by 0.06 eV per atom and volumes by 1.7% on average. Its competing phases and elements may have used any of our builds. Put on one zero, their energies agreed within 0.13 meV per atom in nine of ten, but about one magnetic run in fifty ended in another state."}, "notes": ["The hull is built from a list of measured and predicted phases of these elements, in the same method. Most of those were relaxed by a learned potential and then loosely by DFT, which in a few left the potential's cell as it was.", "In our tests the cohesive energies of 22 transition metals missed by 0.4 eV per atom on average, and a compound carries its elements' errors in proportion.", "A label such as Ag1 counts that element's sites, in the structure's order.", "Our list of phases has no other structure of this formula, so none was compared.", "r²SCAN+rVV10 puts Cu's and Ag's filled d levels too high, so such a compound's gap is typically 0.6 to 1.1 eV too narrow, and can close."], "structure": {"cell": {"a": 5.795, "b": 5.79, "c": 6.183, "alpha": 90.95, "beta": 91.35, "gamma": 99.41}, "sites": [["Ag", "1a", 0, 0, 0], ["Ag", "1a", -0.0169, 1.0108, 0.4965], ["As", "1a", 0.3582, 0.618, 0.8109], ["P", "1a", 0.5884, 0.3524, 0.3123], ["Se", "1a", 0.2408, 0.4038, 0.1378], ["Se", "1a", 0.3958, 0.2453, 0.6279], ["Se", "1a", 0.6195, 0.9776, 0.2375], ["Se", "1a", 0.9596, 0.6384, 0.7433]], "relaxed_in": "r²SCAN+rVV10", "before_relaxation": {"source": "a calculated one from the Alexandria database", "space_group": "P1", "cell": {"a": 5.986, "b": 6.073, "c": 6.351, "alpha": 96.29, "beta": 96.56, "gamma": 92.8}, "sites": [["Ag", "1a", 0, 0, 0], ["Ag", "1a", 0.0102, 0.9709, 0.4965], ["As", "1a", 0.3538, 0.5635, 0.8502], ["P", "1a", 0.5708, 0.3129, 0.3487], ["Se", "1a", 0.2301, 0.379, 0.1493], ["Se", "1a", 0.3991, 0.2005, 0.634], ["Se", "1a", 0.6464, 0.9652, 0.2226], ["Se", "1a", 0.9751, 0.6384, 0.7342]]}}, "values": {"formation_energy_eV_per_atom": -0.063, "energy_above_hull_meV_per_atom": 87, "cohesive_energy_eV_per_atom": 3.03, "band_gap_eV": 1.64, "gap_is_direct": false, "least_direct_gap_eV": 1.78, "density_g_per_cm3": 5.17, "volume_Å3_per_atom": 25.57, "magnetic_order": "none", "dimensions_of_bonding": 3, "is_polar": true, "nearest_neighbours_Å": {"P–Se": 2.25, "As–Se": 2.36, "Ag–Se": 2.58}, "neighbours": {"Ag1 and Ag2": "4 Se (3 at 2.58 to 2.66 and 1 at 3.40 to 3.44 Å) and 2 Ag at 3.07 to 3.11 Å [AgSe₄, with angles of 65 to 155°; more Se from 3.87 Å]", "As": "3 Se (1 at 2.36, 1 at 2.44 and 1 at 2.46 Å) [AsSe₃ trigonal pyramid]", "P": "3 Se (1 at 2.25, 1 at 2.31 and 1 at 2.33 Å)", "Se1 and Se2": "1 P at 2.31 to 2.33 Å, 1 As at 2.44 to 2.46 Å and 2 Ag (1 at 2.64 to 2.65 and 1 at 3.40 to 3.44 Å)", "Se3": "1 P at 2.25 Å and 2 Ag at 2.60 and 2.66 Å", "Se4": "1 As at 2.36 Å and 2 Ag at 2.58 and 2.65 Å"}, "shortest_distances_of_other_pairs_Å": {"Ag–P": 3.45, "Ag–As": 3.48}, "lowest_mixture_of_other_formulas": [{"formula": "Ag2PSe3", "space_group": "P2_12_12_1", "share_of_atoms": 0.75, "formation_energy_eV_per_atom": -0.162, "structure_is_from": "the Materials Project"}, {"formula": "As2Se3", "space_group": "P2_1/c", "share_of_atoms": 0.208, "formation_energy_eV_per_atom": -0.137, "structure_is_from": "the Materials Project"}, {"formula": "As", "share_of_atoms": 0.042}], "energy_above_that_mixture_meV_per_atom": 87}, "notes_on_the_results": {"notes": ["DFT reaches this structure both by itself and after a learned potential has taken the relaxation's first steps. No distortion of lower symmetry was looked for, except any that an order of spins or orbitals brings, so the crystal may be unstable against one.", "Through its 4 Se, Ag1 shares edges with 2 Ag and 1 As, and corners with 1 As and 3 P. Through its 4 Se, Ag2 shares edges with 2 Ag and 1 P, and corners with 3 As and 1 P. Through its 3 Se, As shares an edge with 1 Ag, and corners with 4 Ag and 2 P. Through its 3 Se, P shares an edge with 1 Ag, and corners with 4 Ag and 2 As.", "The formation energy is relative to fcc Ag, grey As, black P (measured enthalpies usually start from red P or else from white P, which lies higher) and trigonal Se.", "No moments survive from a start with parallel spins.", "The band gap is indirect, from a point near k = (0.16, −0.26, 0.37) to a point near k = (−0.52, 0.23, 0.32). The least direct gap lies at the zone-boundary point k = (0.5, −0.5, 0). Here k is in the reciprocal axes of the conventional cell."]}, "run_times": {"relaxation_and_ground_state": ["The learned potential PET-MAD, first guess at the structure, which DFT may not use (8 atoms): 17 s on 4 vCPUs (AMD EPYC).", "r²SCAN+rVV10 single point, 2 runs (8 atoms, 48 k-points, spin-polarised): 31 to 35 s each on 4 vCPUs (AMD EPYC).", "r²SCAN+rVV10 single point (8 atoms, 200 k-points): 15 s on 16 vCPUs (AMD EPYC).", "r²SCAN+rVV10 relaxation, 4 runs (8 atoms): from 8 s (36 k-points, 2 steps) to 42 s (48 k-points, 11 steps) on 16 vCPUs (AMD EPYC), summing to 75 s.", "r²SCAN+rVV10 single point with band energies, 2 runs (8 atoms, 48 k-points): 11 s (bands at 93 k-points) and 17 s (bands at 190 k-points) on 16 vCPUs (AMD EPYC).", "r²SCAN+rVV10 single point with band energies (8 atoms, 48 k-points, bands at 45 k-points): 23 s on 4 vCPUs (AMD EPYC).", "Together these used 39 vCPU-minutes."]}}